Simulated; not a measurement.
{"formula": "TlLaP2S6", "space_group": "P2_1/c", "property": "refractive index and optical absorption", "method": {"name": "r²SCAN+rVV10 by independent particles, moved to HSE06's gap, without excitons, local fields, phonons or spin–orbit coupling", "program": "dft", "known_error": "In our tests on 54 crystals with direct gaps over 1.2 eV, it missed the refractive index measured below the gap by 3% on average, while Abbe numbers were about a quarter too high, and absorption near the edge was often only half the measured."}, "notes": ["The onsets share the error of HSE06's gap. In our tests on 150 semiconductors to which it gave 1 to 4 eV, HSE06 missed the measured gap by 0.3 eV on average, and was up to about 1 eV too narrow in ionic ones.", "Coordinates of k are in the reciprocal axes of the conventional cell.", "The remaining notes are on the crystal's structure and ground state.", "The gap in r²SCAN+rVV10 is typically 20 to 30% too narrow, by our tests."], "values": {"refractive_index_at_long_wavelengths": 2.45, "electronic_permittivity": 6.0, "refractive_index_at_589_nm": 2.58, "refractive_index_at_589_nm_by_polarisation": {"along b": 2.52, "at 6° from a": 2.55, "nearly perpendicular to the ab plane": 2.65}, "birefringence_at_long_wavelengths": 0.113, "birefringence_at_589_nm": 0.127, "abbe_number": 15, "onset_of_direct_absorption_at_1_per_μm_eV": 3.58, "onset_above_band_gap_eV": 0.09, "onset_of_direct_absorption_at_10_per_μm_eV": 3.96, "direct_absorption_at_589_nm_per_μm": 0, "efficiency_of_an_ideal_solar_cell_0.5_μm_thick_by_direct_absorption_percent": 0.9}, "structure": {"cell": {"a": 11.961, "b": 7.489, "c": 11.422, "beta": 109.94}, "sites": [["Tl", "4e", 0.1295, 0.0934, 0.3757], ["La", "4e", 0.3501, 0.6069, 0.5966], ["P", "4e", 0.2074, 0.6209, 0.2672], ["P", "4e", 0.3247, 0.1022, 0.7533], ["S", "4e", 0.1124, 0.5263, 0.3677], ["S", "4e", 0.1258, 0.7065, 0.0916], ["S", "4e", 0.2174, 0.2121, 0.1426], ["S", "4e", 0.3266, 0.692, 0.8621], ["S", "4e", 0.4077, 0.1887, 0.9306], ["S", "4e", 0.4426, 0.5132, 0.1823]], "relaxed_in": "r²SCAN+rVV10", "starting_structure": "a calculated one from the Materials Project"}, "ground_state": {"method": "r²SCAN+rVV10", "program": "dft", "energy_above_hull_meV_per_atom": 0, "magnetic_order": "none"}, "notes_on_the_results": {"notes": ["Every transition is moved up by 0.65 eV, which makes the least direct gap 3.56 eV, as in HSE06. The band gap in HSE06 is 3.48 eV, and without phonons nothing is absorbed between the two.", "The transition across r²SCAN+rVV10's least direct gap, at a point near k = (0.44, 0.21, 0.06), is weak: its Kane energy 2|p|²/m is 0.08 eV, as a mean over polarisations. That is summed over the 2 transitions within about 0.03 eV of the lowest. The first transition at that point whose mean Kane energy is 1 eV or more lies 0.96 eV higher.", "Some polarisation reaches 1 per μm at 3.56 eV, and at 3.65 eV all of them do, a spread of 0.09 eV. The first polarisation lies along b and the last at 50° from a, 90° apart.", "Up to 11 eV, the mean ε₂, smoothed by 0.1 eV, has a peak of 11 at 5.8 eV.", "Local fields, which are strong in a molecule or a molecular ion, would lower the index most along its bonds, and can halve the birefringence. If p, d or f levels of Tl form a band edge, spin–orbit coupling mixes them, which can brighten a weak or forbidden transition, though not one that parity forbids, and can shrink the spread between polarisations. r²SCAN+rVV10 misplaces the f levels of La, so the transitions from or to them are unreliable."]}, "run_times": {"this_property": ["HSE06 single point with band energies (40 atoms, 9 k-points, bands at 9 k-points): 47 s on 32 vCPUs (AMD EPYC).", "r²SCAN+rVV10 single point with independent-particle optics (40 atoms, 24 k-points, 12-point k-mesh for the optics, 364 bands, k·p interpolation between the k-points): 65 s on 16 vCPUs (AMD EPYC).", "r²SCAN+rVV10 single point with independent-particle optics (40 atoms, 24 k-points, 1 k-point for the optics, 126 empty bands): 46 s on 16 vCPUs (AMD EPYC).", "Together these used 55 vCPU-minutes."]}}